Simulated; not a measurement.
{"material": "amorphous SiO₂/largely crystalline HfO₂ with an oxide layer of Ac", "family": "dipole layers between amorphous silica and largely crystalline hafnia", "design": {"dopant": "Ac", "codopant": null, "share": 50}, "added_cations_1e14_per_cm2": {"Ac": 7.26}, "method": "Learned potentials made this structure. NEP89 quenched the two films, and PET-MAD relaxed them, and then, with every mass set to 25 u, melted the middle of the stack at 5000 K, held it at 3200 K for 4.5 ps, cooled it to 1400 K in 9 ps and then to 100 K, and relaxed it. r²SCAN at 500 eV (PAW, Γ point, dipole correction) then relaxed it for up to 12 steps, towards 0.12 eV/Å. Atoms tagged 0 stayed where the potentials put them, and those tagged 2 moved as one body. The undoped stacks' and crystalline oxides' values were calculated beforehand in the DFT code, with the same PAW files. A threshold shift is the vacuum step of a blank, which is the same stack with a layer of HfO₂, less this stack's.", "check_against_measurements": "This method missed its check: for six elements, differences between mean shifts were 0.32 V off, where 0.25 was allowed and predicting no change gives 0.44. That supports a large change's direction, and not its size. The other quantities are unchecked. No measured shift was compared for Ac.", "limits": "There is no silicon channel, gate metal or fixed charge, and the layer was put at the interface by hand. The potentials have no explicit long-range electrostatics. PET-MAD's energies favour large dipoles more than r²SCAN's do, so it probably exaggerates differences between layers. The slab's free faces can set its gap. The melt's height is fixed by an assumed volume for each oxide, which the added thickness mostly repeats.", "note": "This is one small glass. Its step scatters from glass to glass by 0.6 to 1.2 V, depending on the layer, so only the mean of many is a prediction. A state's shares are as the DFT code divides it among the atoms, and another division would give other shares.", "zero_of_the_shifts": "The blank only adds HfO₂ to HfO₂, which should shift nothing, yet its vacuum step lies 0.26 ± 0.05 V from that of the stack with no layer, for an unknown cause. So the zero of these shifts is unsure by about that much, and those from the blank were mostly more negative than the measured ones.", "threshold_shift_of_all_cells_V": {"mean": -0.705, "standard_error": 0.076, "cells": 128, "mean_from_the_stack_with_no_layer": -0.44}, "r2SCAN": {"vacuum_step_hafnia_less_silica_eV": 0.983, "slab_gap_eV": 4.176, "highest_filled_state_shares": {"Si": 0.0, "O": 0.93, "Hf": 0.05, "Ac": 0.02}, "lowest_empty_state_shares": {"Si": 0.2, "O": 0.68, "Hf": 0.02, "Ac": 0.09}, "threshold_shift_V": -1.38, "largest_force_left_eV_per_angstrom": 0.116, "dopants": {"Ac": {"effective_coordination_number": 6.36, "oxygen_bond_angstrom": 2.572, "share_of_its_oxygens_on_Si": 0.54, "share_of_its_oxygens_on_Hf": 0.62}}, "Si_O_Si_bridges": 39, "oxygens_on_one_Si": 19, "O_O_bonds": 0}, "structure_from_the_learned_potentials": {"cell_angstrom": [10.5, 10.5, 31.0], "elements": "Si O O Si Si Si Si O O Si Si O Si O O O O O O Si O O Si O O O O Si O Si O Si O O O O O O Si O O O Si O Si O Si Si O Si O Si Si O O Si O O O O O O O Si O Si O O O O O O O O O O Hf O O O O O O Hf Hf O Hf Hf Hf Hf O Hf O O Hf Hf Hf O O O O O O Hf Hf O O O O O O O Hf O O Hf O O O O O Hf O Hf O O O O O O O Hf O Hf O Hf Hf O O O Hf O Hf Hf O O O Ac O O O Ac O Ac O O O Ac Ac Ac O Ac Ac O", "tags": "11100111110010101000110110011010100010101011100001110010100110110111010111121121121111111211121121112122112111212211122121112212122112112111221111111111111111111111", "positions_angstrom": [[2.304, 3.573, 17.266], [3.772, 4.529, 10.568], [1.192, 8.657, 10.858], [3.596, 3.694, 6.687], [5.059, 10.08, 8.507], [9.309, 5.374, 11.136], [3.217, 10.201, 17.516], [0.694, 3.205, 14.218], [7.976, 6.352, 11.534], [1.402, 7.129, 11.357], [6.963, 6.134, 8.274], [6.933, 4.547, 8.565], [10.216, 9.348, 10.869], [4.485, 0.013, 5.296], [5.633, 7.16, 14.697], [4.47, 0.942, 7.811], [3.13, 0.813, 13.15], [0.477, 1.61, 7.954], [4.698, 9.013, 7.359], [1.615, 8.083, 7.146], [7.46, 7.14, 16.656], [9.847, 5.665, 9.522], [4.222, 6.594, 6.64], [2.469, 6.967, 12.567], [9.643, 4.412, 12.523], [10.227, 4.294, 7.296], [6.672, 10.283, 8.673], [5.324, 9.472, 11.366], [4.924, 2.731, 13.133], [5.058, 1.201, 6.294], [6.368, 4.704, 15.579], [3.952, 9.093, 5.895], [10.116, 0.094, 9.817], [4.401, 7.62, 5.359], [2.312, 8.982, 5.937], [0.42, 6.954, 7.073], [9.492, 9.027, 15.243], [8.428, 6.353, 7.572], [4.404, 3.232, 9.762], [5.656, 6.439, 7.382], [10.489, 6.504, 11.836], [4.059, 3.789, 8.234], [4.171, 1.593, 12.213], [3.69, 2.047, 10.682], [7.413, 3.369, 9.492], [4.502, 2.638, 5.843], [7.608, 0.792, 7.774], [0.862, 3.185, 7.771], [8.03, 2.126, 8.646], [7.737, 7.712, 10.654], [3.788, 4.965, 14.377], [2.104, 4.606, 10.385], [9.959, 5.845, 7.812], [2.048, 3.235, 6.671], [9.125, 8.331, 10.182], [10.395, 0.1, 8.208], [6.755, 7.167, 9.494], [1.39, 3.783, 9.198], [3.802, 5.15, 6.038], [4.55, 9.558, 9.941], [4.609, 8.571, 12.454], [8.996, 0.065, 7.345], [8.954, 4.133, 18.386], [6.197, 6.309, 15.977], [0.916, 9.347, 7.947], [0.319, 3.289, 12.621], [5.959, 2.884, 10.098], [6.878, 8.945, 11.302], [6.688, 1.162, 6.458], [1.952, 6.193, 10.146], [2.917, 7.122, 7.555], [8.395, 3.869, 10.634], [4.115, 2.713, 21.377], [7.086, 10.148, 13.954], [2.244, 9.549, 18.671], [6.735, 0.303, 25.704], [6.158, 8.222, 18.116], [9.786, 9.81, 12.332], [8.665, 6.08, 24.063], [6.384, 4.709, 20.312], [9.59, 5.742, 15.546], [9.929, 4.039, 23.322], [9.556, 8.605, 18.256], [8.244, 0.007, 15.536], [9.707, 7.513, 16.499], [5.94, 3.016, 18.432], [4.814, 3.355, 15.082], [5.64, 6.681, 20.924], [0.23, 2.36, 22.236], [5.262, 5.88, 24.573], [8.944, 9.977, 20.829], [5.583, 2.352, 22.791], [5.167, 6.497, 17.252], [3.575, 9.471, 24.531], [7.002, 10.278, 20.998], [10.298, 5.954, 22.809], [7.601, 7.658, 23.357], [9.136, 7.656, 21.962], [6.676, 1.891, 20.986], [3.226, 2.823, 16.166], [6.647, 4.881, 25.547], [7.188, 7.3, 19.576], [0.367, 7.581, 23.827], [5.495, 9.922, 24.513], [7.696, 3.147, 19.663], [7.948, 1.448, 18.527], [7.409, 2.746, 23.614], [6.21, 6.139, 22.786], [9.768, 5.572, 20.835], [3.465, 7.732, 22.129], [1.987, 2.543, 23.448], [0.4, 6.281, 18.726], [2.739, 0.615, 23.276], [6.06, 7.95, 24.683], [1.405, 3.733, 21.032], [9.675, 7.498, 19.963], [3.958, 5.349, 20.905], [6.38, 0.335, 22.896], [4.621, 4.167, 23.55], [6.091, 9.989, 19.26], [3.508, 6.611, 25.075], [2.9, 4.191, 22.432], [0.864, 8.391, 20.801], [2.922, 8.967, 20.675], [8.543, 9.337, 23.974], [9.887, 0.871, 23.418], [4.005, 0.964, 18.144], [8.899, 2.467, 25.653], [1.171, 7.519, 16.078], [1.835, 5.706, 23.041], [4.455, 1.357, 24.1], [4.618, 3.786, 19.794], [3.232, 4.284, 18.429], [8.177, 0.996, 24.534], [6.438, 8.481, 21.804], [10.222, 9.448, 22.618], [8.301, 4.122, 24.748], [4.413, 7.849, 19.625], [0.995, 0.65, 21.45], [8.662, 1.685, 14.359], [2.458, 7.738, 23.831], [1.453, 9.67, 23.579], [6.014, 1.074, 17.826], [0.18, 4.345, 19.478], [1.572, 4.046, 11.822], [1.083, 2.849, 18.096], [6.822, 9.827, 16.818], [4.918, 9.7, 14.689], [9.874, 0.988, 16.481], [2.493, 10.473, 16.101], [5.868, 1.674, 15.866], [10.357, 0.522, 18.885], [4.314, 9.014, 17.128], [4.754, 6.142, 12.658], [5.43, 0.519, 11.896], [10.483, 1.834, 12.131], [1.673, 4.877, 16.57], [9.033, 3.492, 16.001], [1.244, 5.725, 14.366], [0.905, 0.577, 14.376], [9.574, 2.707, 20.496], [2.697, 6.846, 17.781], [8.121, 1.042, 12.196], [3.67, 10.461, 21.647]]}, "structure_after_r2SCAN": {"cell_angstrom": [10.5, 10.5, 31.0], "elements": "Si O O Si Si Si Si O O Si Si O Si O O O O O O Si O O Si O O O O Si O Si O Si O O O O O O Si O O O Si O Si O Si Si O Si O Si Si O O Si O O O O O O O Si O Si O O O O O O O O O O Hf O O O O O O Hf Hf O Hf Hf Hf Hf O Hf O O Hf Hf Hf O O O O O O Hf Hf O O O O O O O Hf O O Hf O O O O O Hf O Hf O O O O O O O Hf O Hf O Hf Hf O O O Hf O Hf Hf O O O Ac O O O Ac O Ac O O O Ac Ac Ac O Ac Ac O", "tags": "11100111110010101000110110011010100010101011100001110010100110110111010111121121121111111211121121112122112111212211122121112212122112112111221111111111111111111111", "positions_angstrom": [[2.139, 3.667, 17.238], [3.768, 4.565, 10.538], [1.165, 8.682, 10.785], [3.596, 3.694, 6.687], [5.059, 10.08, 8.507], [9.296, 5.415, 11.123], [3.101, 10.271, 17.44], [0.645, 3.24, 14.176], [7.962, 6.389, 11.516], [1.401, 7.159, 11.279], [6.963, 6.134, 8.274], [6.933, 4.547, 8.565], [10.19, 9.364, 10.851], [4.485, 0.013, 5.296], [5.5, 7.255, 14.719], [4.47, 0.942, 7.811], [3.068, 0.834, 13.1], [0.477, 1.61, 7.954], [4.698, 9.013, 7.359], [1.615, 8.083, 7.146], [7.342, 7.226, 16.615], [9.827, 5.65, 9.501], [4.222, 6.594, 6.64], [2.456, 6.988, 12.476], [9.644, 4.47, 12.49], [10.227, 4.294, 7.296], [6.672, 10.283, 8.673], [5.285, 9.508, 11.36], [4.819, 2.816, 13.082], [5.058, 1.201, 6.294], [6.255, 4.788, 15.516], [3.952, 9.093, 5.895], [10.096, 0.108, 9.796], [4.401, 7.62, 5.359], [2.312, 8.982, 5.937], [0.42, 6.954, 7.073], [9.31, 9.186, 15.146], [8.428, 6.353, 7.572], [4.382, 3.242, 9.766], [5.656, 6.439, 7.382], [10.478, 6.553, 11.762], [4.059, 3.789, 8.234], [4.107, 1.636, 12.193], [3.633, 2.074, 10.647], [7.4, 3.371, 9.49], [4.502, 2.638, 5.843], [7.608, 0.792, 7.774], [0.862, 3.185, 7.771], [8.03, 2.126, 8.646], [7.712, 7.749, 10.645], [3.681, 5.029, 14.375], [2.099, 4.631, 10.372], [9.959, 5.845, 7.812], [2.048, 3.235, 6.671], [9.095, 8.357, 10.141], [10.395, 0.1, 8.208], [6.75, 7.176, 9.476], [1.39, 3.783, 9.198], [3.802, 5.15, 6.038], [4.525, 9.555, 9.918], [4.571, 8.596, 12.424], [8.996, 0.065, 7.345], [8.814, 4.33, 18.317], [6.076, 6.376, 15.972], [0.916, 9.347, 7.947], [0.293, 3.312, 12.586], [5.942, 2.876, 10.075], [6.843, 8.984, 11.259], [6.688, 1.162, 6.458], [1.924, 6.207, 10.064], [2.917, 7.122, 7.555], [8.354, 3.892, 10.638], [3.944, 2.852, 21.3], [6.976, 10.243, 13.887], [2.09, 9.649, 18.58], [6.563, 0.462, 25.619], [6.037, 8.338, 18.045], [9.756, 9.824, 12.304], [8.492, 6.238, 23.979], [6.226, 4.865, 20.211], [9.444, 5.903, 15.381], [9.757, 4.198, 23.238], [9.384, 8.687, 18.157], [8.082, 0.179, 15.479], [9.553, 7.654, 16.352], [5.753, 3.144, 18.37], [4.699, 3.43, 15.068], [5.488, 6.815, 20.84], [0.056, 2.518, 22.16], [5.09, 6.038, 24.488], [8.771, 10.146, 20.77], [5.411, 2.506, 22.701], [5.069, 6.541, 17.264], [3.403, 9.629, 24.447], [6.839, 10.43, 20.932], [10.121, 6.108, 22.726], [7.429, 7.816, 23.273], [8.962, 7.796, 21.879], [6.526, 2.043, 20.895], [3.153, 2.939, 16.207], [6.475, 5.039, 25.462], [7.072, 7.436, 19.525], [0.195, 7.739, 23.743], [5.323, 10.08, 24.428], [7.547, 3.318, 19.547], [7.824, 1.653, 18.381], [7.236, 2.904, 23.529], [6.042, 6.287, 22.702], [9.584, 5.698, 20.764], [3.283, 7.885, 22.052], [1.814, 2.701, 23.364], [0.321, 6.417, 18.727], [2.567, 0.773, 23.191], [5.888, 8.108, 24.599], [1.244, 3.892, 20.971], [9.506, 7.612, 19.872], [3.805, 5.492, 20.842], [6.208, 0.494, 22.811], [4.448, 4.325, 23.465], [6.01, 10.119, 19.17], [3.336, 6.769, 24.991], [2.724, 4.348, 22.359], [0.666, 8.587, 20.733], [2.754, 9.113, 20.591], [8.371, 9.495, 23.89], [9.715, 1.03, 23.334], [3.9, 1.015, 18.085], [8.727, 2.625, 25.568], [1.024, 7.644, 15.95], [1.663, 5.864, 22.956], [4.283, 1.515, 24.015], [4.457, 3.93, 19.724], [3.018, 4.422, 18.412], [8.005, 1.154, 24.449], [6.272, 8.632, 21.728], [10.056, 9.593, 22.536], [8.129, 4.281, 24.664], [4.273, 8.002, 19.573], [0.861, 0.834, 21.385], [8.549, 1.811, 14.267], [2.286, 7.897, 23.746], [1.281, 9.828, 23.495], [5.889, 1.206, 17.756], [0.043, 4.484, 19.405], [1.559, 4.084, 11.799], [0.923, 2.927, 18.064], [6.661, 9.928, 16.734], [4.785, 9.788, 14.657], [9.765, 1.083, 16.399], [2.444, 10.564, 15.998], [5.809, 1.775, 15.796], [10.216, 0.626, 18.829], [4.172, 9.051, 17.072], [4.779, 6.162, 12.689], [5.365, 0.57, 11.839], [10.447, 1.876, 12.059], [1.43, 4.918, 16.521], [9.02, 3.608, 15.939], [1.15, 5.802, 14.275], [0.758, 0.586, 14.315], [9.407, 2.864, 20.425], [2.56, 6.945, 17.693], [8.037, 1.106, 12.135], [3.516, 10.593, 21.569]]}, "run_times": ["melt and quench of 2 cells with the learned potential PET-MAD, 64 runs (164 atoms): 2,915 to 5,634 s each on 4 vCPUs (AMD EPYC, Intel Xeon).", "r²SCAN relaxation, 128 runs (164 atoms): 361 to 2,056 s each on 16 vCPUs (AMD EPYC, Intel Xeon).", "HSE06 single point, 4 runs (164 atoms): 862 to 1,192 s each on 16 vCPUs (AMD EPYC)."]}